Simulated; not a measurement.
{"formula": "Bi2S6O21", "space_group": "P-1", "property": "doping limits", "method": {"name": "r²SCAN+rVV10 supercells of the charged native defects, at one k-point, corrected for their size, and set against HSE06's band edges", "program": "VASP 6.6.1, with our DFT code for the band edges and the permittivity, and pydefect 0.10.1 for the correction", "known_error": "Where two crystals' limits differed by 0.75 eV or more, the one with the lower value had reached the higher measured carrier density in 26 of 26 p-type pairs, mostly against three oxides, and 36 of 47 n-type ones, and in wide gaps the limits can be too hopeful by 0.7 eV or more."}, "notes": ["A limit is the Fermi level at which the first of these native defects costs nothing, and says nothing of whether a dopant dissolves or is shallow.", "The remaining notes are on the crystal's structure and ground state.", "A crystal with this formula and space group has been made, but this one began from another, predicted structure, and needn't have the same arrangement of atoms.", "Without spin–orbit coupling, a wide gap in r²SCAN+rVV10 of an oxide of Bi is typically within about 10% of the measured edge of absorption.", "With spin–orbit coupling a gap in r²SCAN+rVV10 is usually too narrow, so it needn't be nearer the real one than the gap without."], "caution": "The crystal's structure or ground state is in some doubt; see the notes after the results.", "values": {"host_band_gap_eV": 6.02, "p_type_limit_above_valence_band_eV": null, "n_type_limit_below_conduction_band_eV": null, "growth_for_these_limits": "the best for each doping"}, "structure": {"cell": {"a": 6.54, "b": 10.185, "c": 11.474, "alpha": 91.13, "beta": 97.35, "gamma": 94.39}, "sites": [["Bi", "2i", 0.0906, 0.0944, 0.2668], ["Bi", "2i", 0.3416, 0.4136, 0.7239], ["S", "2i", 0.0838, 0.8098, 0.4493], ["S", "2i", 0.1296, 0.446, 0.2349], ["S", "2i", 0.1658, 0.1698, 0.9296], ["S", "2i", 0.2218, 0.6736, 0.9089], ["S", "2i", 0.4247, 0.0672, 0.7746], ["S", "2i", 0.4673, 0.702, 0.5419], ["O", "2i", 0.0169, 0.5118, 0.6894], ["O", "2i", -0.0118, 0.0975, 0.8615], ["O", "2i", 0.0052, 0.4216, 0.1068], ["O", "2i", 0.029, 0.7978, 0.5672], ["O", "2i", 0.0706, 0.2474, 0.6423], ["O", "2i", 0.166, 0.9414, 0.4234], ["O", "2i", 0.1878, 0.7776, 0.8245], ["O", "2i", 0.1698, 0.165, 0.0545], ["O", "2i", 0.2127, 0.3225, 0.2698], ["O", "2i", 0.2107, 0.302, 0.8885], ["O", "2i", 0.2477, 0.7121, 0.0296], ["O", "2i", 0.2681, 0.7153, 0.4406], ["O", "2i", 0.2396, 0.0076, 0.7032], ["O", "2i", 0.2905, 0.5474, 0.2191], ["O", "2i", 0.3686, 0.5831, 0.8756], ["O", "2i", 0.381, 0.6272, 0.6325], ["O", "2i", 0.4115, 0.0191, 0.2044], ["O", "2i", 0.364, 0.0869, 0.9072], ["O", "2i", 0.4058, 0.3741, 0.5253], ["O", "2i", 0.4472, 0.1668, 0.4233], ["O", "2i", 0.5107, 0.803, 0.2637]], "relaxed_in": "r²SCAN+rVV10", "starting_structure": "a calculated one from the Alexandria database"}, "ground_state": {"method": "r²SCAN+rVV10", "program": "our DFT code", "energy_above_hull_meV_per_atom": 0, "magnetic_order": "none"}, "notes_on_the_results": {"notes": ["The limits are from vacancies of Bi, S and O; the vacancy of a whole S₂O₇ ion; interstitial Bi, S and O; the antisites O on Bi, O on S, Bi on O and S on O. Of the sites of S and O, only three each were calculated. Net charges are in brackets, with any spin. With its electrons paired, each is taken at its usual charges, or, if it has none, at growing charges of both signs, up to one that is too great for it, and beyond 4 only as far as its ions' full charges lead. Unpaired electrons are tried where one of those states has a level for them. A listed state needn't be the defect's stable one anywhere in the gap, and at a high charge may include carriers that the host traps beside it. No molecular ion was calculated as an interstitial. The supercell has 116 atoms, and its images lie 11.7 Å apart. There, at one mean-value k-point, away from Γ, VASP relaxed 140 defect structures with PBEsol, and then, with r²SCAN+rVV10, each defect's best at each charge that it held. A relaxation stops, often at its first step in the second functional, once it is predicted to gain under 4 meV more in the first or 8 meV in the second, and that gain is counted. One that runs out of steps may have up to 50 meV left. The size correction (after Kumagai and Oba) uses a static permittivity of 10.0 to 16.1 by axis.", "Aligned by the mean electrostatic potential, HSE06's valence-band top lies 0.75 eV below r²SCAN+rVV10's, and its conduction-band bottom 0.34 eV above r²SCAN+rVV10's, whose gap is 4.92 eV with the supercell's settings. These values leave out spin–orbit coupling, which narrows the ground state's gap by 1.12 eV. HSE06 can make a gap this wide too narrow, and both limits too hopeful. In our tests the limits were up to 0.7 eV too hopeful in main-group oxides and nitrides, and the gaps fell shortest in salts, while those of titanates and a tantalate were about right. The chemical potentials are bounded by the crystal's competing phases, calculated in our DFT code with r²SCAN+rVV10 at 0 K, and by O₂ at 1000 K and 1 bar, with free energies from CODATA and the NIST-JANAF tables. Any lower form of its own formula is ignored.", "p-type limit: not settled, since a calculation gave no energy for interstitial S (4+), which might pin first. The structures that did settle put it at 1.16 eV or more, counted from the valence-band top into the gap. With the Fermi level at that value, the O vacancy (2+) costs nothing. This is with chemical potentials, counted from the elements at 0 K, of −4.83 eV for Bi, −1.36 eV for S and −1.10 eV for O, in equilibrium with O₂ gas at 1000 K and 1 bar and solid SO₃ from the Materials Project.", "In that growth, with the Fermi level at the valence-band top, the formation energies, in the order in which the donors would pin it, are −2.33 eV for the O vacancy (2+), −2.72 eV for interstitial Bi (3+), −1.72 eV for the S₂O₇ vacancy (2+), −1.39 eV for Bi on O (3+), −0.57 eV for S on O (2+), −0.11 eV for the O vacancy (+, spin 1/2), 0.62 eV for interstitial Bi (2+, spin 1/2), 1.79 eV for Bi on O (2+, spin 1/2), 1.44 eV for S on O (+, spin 1/2), 2.64 eV for the S₂O₇ vacancy (+, spin 1/2), 7.28 eV for O on Bi (2+, spin 1/2), 4.37 eV for Bi on O (+), 7.13 eV for O on Bi (+, spin 1) and 8.70 eV for O on S (+, spin 1/2). Where a defect costs more at a greater charge, by these energies it never takes that charge with the Fermi level in the gap. For a lower form of Bi on O (+) and Bi on O (5+) there is only a rough estimate from PBEsol, by which each would pin the Fermi level later. Around the O vacancy (2+), its 2 nearest S (at first 1.61 to 1.65 Å away) move by 0.3 to 0.9 Å outwards.", "n-type limit: not settled, since a calculation gave no energy for the S vacancy (6−) and interstitial O (2−), which might pin first. The structures that did settle put it at 2.10 eV or more, counted from the conduction-band bottom into the gap. With the Fermi level at that value, the Bi vacancy (3−) costs nothing. This is with chemical potentials, counted from the elements at 0 K, of −2.84 eV for Bi, 0.00 eV for S and −1.68 eV for O, in equilibrium with elemental S and solid Bi₂(SO₄)₃ from the Materials Project.", "In that growth, with the Fermi level at the conduction-band bottom, the formation energies, in the order in which the acceptors would pin it, are −6.29 eV for the Bi vacancy (3−), −6.92 eV for S on O (4−), −4.58 eV for S on O (3−, spin 1/2), −5.91 eV for O on Bi (4−, spin 1/2), −2.93 eV for S on O (2−), −1.47 eV for the Bi vacancy (2−, spin 1/2), −2.81 eV for O on S (4−), −1.85 eV for O on Bi (3−), −0.43 eV for S on O (−, spin 1/2), −1.65 eV for Bi on O (4−, spin 1/2), −0.95 eV for O on S (3−, spin 1/2), −0.62 eV for Bi on O (3−), 0.09 eV for Bi on O (2−, spin 1/2), 0.09 eV for O on Bi (2−, spin 1/2), 4.04 eV for O on S (2−), 2.92 eV for Bi on O (−), 4.37 eV for O on Bi (−) and 7.95 eV for O on S (−, spin 1/2). For O on Bi (5−), O on S (6−) and O on S (8−) there is only a rough estimate from PBEsol, by which each would pin the Fermi level later. Around the Bi vacancy (3−), its 8 nearest O (at first 2.40 to 2.47 Å away) move by up to 0.3 Å outwards.", "Interstitial Bi (5+), interstitial Bi (4+), interstitial S (6+), interstitial S (5+), O on Bi (3+), O on S (2+), S on O (4+) and S on O (3+) are left out, since each doesn't hold that charge here, and takes electrons from the valence band or from distant atoms. Whether a defect holds a charge was tested only in PBEsol or r²SCAN, so a state that is left out might be held with the Fermi level between r²SCAN's band edge and HSE06's. One of the runs for each of O on S (2+), O on Bi (−), O on Bi (5−), O on S (4−), O on S (6−) and O on S (8−) gave no usable energy, so a cheaper form may have been missed. A hole or an electron in a wide orbital that is made of a band's own states is taken to move with that band's edge from r²SCAN to HSE06. The formation energies above include that change, which is 1.51 eV for O on Bi (+, spin 1), 2.26 eV for O on Bi (2+, spin 1/2) and 0.75 eV for the Bi vacancy (2−, spin 1/2).", "The remaining notes are on the crystal's structure and ground state.", "The crystal's relaxation moved far from the starting structure.", "The crystal's strongest bonds, judged by their lengths, formed layers before its relaxation, and now form a three-dimensional network.", "The ground state's band edges weren't searched for again with spin–orbit coupling, so its gap with that may be too wide."]}, "run_times": {"this_property": ["Our DFT code, r²SCAN single point, 2 runs (58 atoms): 14 s (16 k-points) and 39 s (60 k-points) on 16 vCPUs (AMD EPYC).", "Our DFT code, r²SCAN single point with band energies, 2 runs (58 atoms, 16 k-points): 20 s (bands at 14 k-points) and 51 s (bands at 63 k-points) on 16 vCPUs (AMD EPYC).", "Our DFT code, HSE06 single point with band energies (58 atoms, 8 k-points, bands at 1 k-point): 5.6 min on 32 vCPUs (AMD EPYC).", "Our DFT code, r²SCAN single point with band energies (58 atoms, 32 k-points, bands at 4 k-points): 27 s on 16 vCPUs (AMD EPYC).", "Our DFT code, r²SCAN DFPT Γ-point phonons, permittivity and Born charges with their ground state (58 atoms, 16 k-points, further k-points of its own for the field's response): 5.2 min on 16 vCPUs (AMD EPYC).", "pydefect, finite-size charge corrections, 154 runs: 2 to 8 s each on 4 vCPUs, summing to 11 min.", "Our DFT code, r²SCAN DFPT permittivity and Born charges with their ground state (58 atoms, 16 k-points, further k-points of its own for the field's response): 54 s on 16 vCPUs (AMD EPYC).", "Our DFT code, RPA@r²SCAN dielectric matrix at one q-point with its ground state (58 atoms, 2 k-points, 3,151 empty bands, 100 eV screening cutoff): 6.3 min on 16 vCPUs (Intel Xeon).", "Our DFT code, DD-RSH-CAM single point (58 atoms, 8 k-points): 5.4 min on 32 vCPUs (Intel Xeon).", "Our DFT code, DD-RSH-CAM's screened stand-in single point with band energies (58 atoms, 8 k-points, bands at 1 k-point): 5.8 min on 32 vCPUs (Intel Xeon).", "Its runs, timed or not, include those on the perfect crystal, and any on an element, but not those behind its hull of competing phases."]}}